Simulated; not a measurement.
{"material": "amorphous SiO₂/largely crystalline HfO₂ with an oxide layer of 50% Dy and 50% Ra, at 3.6×10¹⁴ cations/cm²", "family": "thinner and thicker dipole layers between amorphous silica and largely crystalline hafnia", "design": {"dopant": "Ra", "codopant": "Dy", "share": 50, "cations": 4}, "added_cations_1e14_per_cm2": {"Dy": 1.81, "Ra": 1.81}, "method": "Learned potentials made this structure. NEP89 quenched the two films, and PET-MAD relaxed them, and then, with every mass set to 25 u, melted the middle of the stack at 5000 K, held it at 3200 K for 4.5 ps, cooled it to 1400 K in 9 ps and then to 100 K, and relaxed it. r²SCAN in our DFT code at 500 eV (PAW, Γ point, dipole correction) then relaxed it for up to 12 steps, towards 0.12 eV/Å. Atoms tagged 0 stayed where the potentials put them, and those tagged 2 moved as one body. The undoped stacks' and crystalline oxides' values were calculated beforehand in our DFT code, with the same PAW files. A threshold shift is the vacuum step of a blank, which is the same stack with a layer of HfO₂, less this stack's. The learned potential is poor for open 4f shells, so it melted Y in place of Dy, and only the DFT relaxation tells the two apart. There Dy is trivalent, with its 4f electrons held in the core, so their levels are left out of the gap. The blank's layer has as many cations as this one. What HSE06 adds to the blank is taken from a blank with eight. No cell was tested for whether bonds still join the silica to the hafnia.", "check_against_measurements": "At this dose the method failed its check. With La, Al and Y, mean shifts from the blank were 0.165 V off, where predicting no shift gives 0.166, though the three came out in the measured order. From the stack with no layer, which wasn't the check's zero, they were 0.05 V off. The measured values were interpolated or scaled from other doses, and the other elements and quantities are unchecked at this one. Measured with Dy alone, in other stacks: about −0.25 V from a 1 nm cap, of which an unknown share reached the interface (Van Elshocht et al., Journal of Vacuum Science and Technology B 27, 209, 2009). No measured shift was compared for Ra.", "limits": "There is no silicon channel, gate metal or fixed charge, and the layer was put at the interface by hand. The potentials have no explicit long-range electrostatics. PET-MAD's energies favour large dipoles more than r²SCAN's do, so it probably exaggerates differences between layers. The slab's free faces can set its gap. The melt's height is fixed by an assumed volume for each oxide, which the added thickness mostly repeats.", "note": "This is one small glass. Its step scatters from glass to glass by 0.6 to 1.2 V, depending on the layer, so only the mean of many is a prediction. A state's shares are as our DFT code divides it among the atoms, and another division would give other shares.", "caution": "Some of these results are doubtful; see the notes after them.", "zero_of_the_shifts": "The blank only adds HfO₂ to HfO₂, which should shift nothing, yet its vacuum step lies 0.21 ± 0.05 V from that of the stack with no layer, for an unknown cause. So the zero of these shifts is unsure by about that much, and those from the blank were mostly more negative than the measured ones.", "threshold_shift_of_all_cells_V": {"mean": -0.518, "standard_error": 0.079, "cells": 128, "mean_from_the_stack_with_no_layer": -0.305}, "r2SCAN": {"vacuum_step_hafnia_less_silica_eV": -0.386, "slab_gap_eV": 4.113, "highest_filled_state_shares": {"Si": 0.04, "O": 0.9, "Hf": 0.01, "Dy": 0.0, "Ra": 0.05}, "lowest_empty_state_shares": {"Si": 0.06, "O": 0.56, "Hf": 0.31, "Dy": 0.03, "Ra": 0.04}, "threshold_shift_V": -0.795, "largest_force_left_eV_per_angstrom": 0.047, "dopants": {"Dy": {"effective_coordination_number": 4.83, "oxygen_bond_angstrom": 2.252, "share_of_its_oxygens_on_Si": 0.36, "share_of_its_oxygens_on_Hf": 0.73}, "Ra": {"effective_coordination_number": 5.74, "oxygen_bond_angstrom": 2.769, "share_of_its_oxygens_on_Si": 0.25, "share_of_its_oxygens_on_Hf": 0.75}}, "Si_O_Si_bridges": 45, "oxygens_on_one_Si": 6, "O_O_bonds": 0}, "structure_from_the_learned_potentials": {"cell_angstrom": [10.5, 10.5, 28.0], "elements": "Si Si O O O Si O Si Si O O Si O O Si O O O O O O Si O O Si Si Si Si O O O Si O O O O Si O Si O O O O O Si O O O Si O O Si O Si O O Si O O O Si O Si O O O O O Si O Si O O O O Hf O Hf O Hf O O Hf O Hf Hf O O Hf O O O Hf O Hf O Hf O O O Hf O Hf O Hf Hf O Hf O O O O O O O O O O O O Hf O O O O Hf Hf O O Hf O O O Hf Hf Hf O Hf O O Hf O O O Dy O Ra O O O Ra Dy O", "tags": "011011000100011110110110101111011001110111111100100100111010000011000100212111112222122221121212211111221112212111212121221212121222212221112211111111111", "positions_angstrom": [[5.265, 9.789, 6.191], [7.549, 5.783, 9.283], [2.898, 4.508, 12.437], [4.364, 3.748, 6.596], [8.693, 5.387, 10.366], [2.622, 5.177, 13.921], [2.082, 4.79, 7.246], [4.171, 7.804, 8.204], [0.012, 1.104, 6.918], [5.088, 7.788, 12.205], [4.382, 6.175, 7.924], [0.307, 8.926, 5.926], [2.952, 1.602, 7.401], [1.65, 0.566, 12.518], [9.264, 8.622, 11.313], [9.864, 1.743, 13.152], [10.167, 4.316, 13.791], [5.263, 8.869, 7.568], [10.132, 3.406, 11.189], [10.251, 7.689, 12.218], [6.665, 4.502, 8.716], [3.823, 8.353, 11.296], [1.806, 2.934, 9.139], [0.81, 10.486, 6.03], [0.03, 0.319, 12.84], [8.231, 9.89, 6.163], [1.097, 6.794, 12.095], [6.664, 7.186, 11.864], [2.439, 4.091, 15.036], [3.845, 9.879, 11.816], [0.596, 0.721, 8.416], [6.637, 2.647, 12.487], [1.44, 6.26, 13.578], [3.448, 6.298, 5.555], [4.139, 8.991, 5.265], [9.777, 10.133, 11.579], [2.938, 0.685, 11.533], [6.6, 2.562, 10.833], [2.056, 1.378, 8.734], [2.419, 7.71, 11.745], [9.356, 8.257, 9.75], [0.104, 9.923, 14.169], [6.576, 6.661, 10.302], [5.407, 3.742, 12.798], [10.177, 4.748, 10.299], [3.704, 2.045, 11.861], [1.498, 8.148, 5.135], [10.365, 4.466, 8.723], [9.61, 3.32, 12.733], [6.758, 9.815, 5.504], [2.825, 8.132, 7.346], [5.843, 3.405, 9.639], [8.307, 6.558, 8.016], [2.994, 7.885, 5.738], [4.069, 8.113, 9.758], [2.667, 0.55, 9.953], [4.074, 3.625, 11.842], [8.932, 0.849, 6.555], [7.747, 8.419, 11.865], [9.318, 9.075, 5.237], [3.603, 5.219, 6.816], [0.397, 2.699, 6.807], [4.455, 2.186, 7.202], [5.073, 0.924, 6.365], [4.554, 4.107, 10.371], [0.812, 5.757, 10.886], [5.297, 2.321, 8.601], [10.45, 8.149, 7.345], [1.056, 3.74, 7.916], [6.949, 6.27, 13.124], [9.045, 8.014, 8.174], [8.076, 9.159, 7.596], [2.185, 5.651, 22.805], [7.974, 3.446, 12.849], [9.181, 5.651, 22.802], [5.744, 8.628, 17.498], [0.69, 4.107, 17.204], [3.749, 5.623, 18.782], [5.72, 3.161, 15.329], [7.517, 0.671, 18.595], [9.174, 2.842, 22.861], [2.18, 0.4, 22.811], [0.432, 1.692, 22.439], [0.436, 0.439, 20.856], [0.367, 5.337, 18.688], [9.188, 9.53, 21.342], [9.186, 0.402, 22.813], [0.431, 3.165, 21.053], [3.933, 6.941, 22.437], [5.7, 1.881, 18.994], [5.786, 7.639, 15.552], [5.682, 8.091, 22.864], [7.671, 5.721, 18.596], [5.678, 0.4, 22.798], [4.318, 8.166, 14.449], [7.441, 0.434, 20.855], [2.184, 4.278, 21.334], [9.132, 9.786, 19.17], [2.229, 4.374, 19.266], [4.259, 1.812, 16.831], [5.711, 3.32, 17.486], [5.754, 9.813, 19.169], [9.178, 4.276, 21.336], [7.419, 5.687, 20.855], [2.409, 8.452, 17.621], [3.95, 0.74, 18.726], [2.65, 8.265, 15.508], [5.676, 4.281, 21.338], [2.185, 2.843, 22.862], [9.115, 4.418, 19.27], [2.183, 8.093, 22.863], [9.352, 1.601, 18.274], [2.216, 9.668, 19.25], [5.709, 4.74, 19.132], [7.437, 8.411, 21.052], [3.913, 9.824, 17.284], [5.678, 5.649, 22.816], [6.868, 10.095, 16.619], [3.921, 0.432, 20.85], [1.308, 1.757, 15.833], [5.684, 9.522, 21.334], [5.676, 2.841, 22.862], [9.477, 6.396, 17.698], [3.934, 8.407, 21.044], [7.121, 1.928, 16.934], [3.928, 1.692, 22.431], [2.347, 3.096, 16.832], [3.93, 3.155, 21.037], [7.04, 4.881, 16.853], [7.432, 6.94, 22.439], [0.436, 8.411, 21.042], [0.437, 5.688, 20.85], [7.426, 3.161, 21.043], [0.353, 0.383, 18.691], [0.436, 6.945, 22.433], [2.185, 9.529, 21.336], [3.937, 5.684, 20.853], [5.788, 1.124, 15.384], [2.134, 1.654, 18.462], [7.165, 7.555, 18.212], [7.428, 1.694, 22.433], [9.188, 8.091, 22.865], [0.799, 9.639, 17.043], [1.846, 6.733, 18.406], [2.047, 10.47, 15.158], [3.984, 4.439, 17.198], [9.215, 8.06, 15.685], [4.226, 7.356, 17.948], [6.48, 1.367, 13.459], [3.976, 6.087, 14.216], [9.357, 2.985, 15.887], [5.964, 5.215, 14.751], [4.395, 10.212, 14.629]]}, "structure_after_r2SCAN": {"cell_angstrom": [10.5, 10.5, 28.0], "elements": "Si Si O O O Si O Si Si O O Si O O Si O O O O O O Si O O Si Si Si Si O O O Si O O O O Si O Si O O O O O Si O O O Si O O Si O Si O O Si O O O Si O Si O O O O O Si O Si O O O O Hf O Hf O Hf O O Hf O Hf Hf O O Hf O O O Hf O Hf O Hf O O O Hf O Hf O Hf Hf O Hf O O O O O O O O O O O O Hf O O O O Hf Hf O O Hf O O O Hf Hf Hf O Hf O O Hf O O O Dy O Ra O O O Ra Dy O", "tags": "011011000100011110110110101111011001110111111100100100111010000011000100212111112222122221121212211111221112212111212121221212121222212221112211111111111", "positions_angstrom": [[5.265, 9.789, 6.191], [7.544, 5.783, 9.266], [2.961, 4.56, 12.361], [4.364, 3.748, 6.596], [8.676, 5.397, 10.359], [2.761, 5.225, 13.857], [2.082, 4.79, 7.246], [4.171, 7.804, 8.204], [0.012, 1.104, 6.918], [5.107, 7.829, 12.13], [4.382, 6.175, 7.924], [0.307, 8.926, 5.926], [2.952, 1.602, 7.401], [1.619, 0.647, 12.434], [9.275, 8.605, 11.309], [9.824, 1.728, 13.15], [10.324, 4.315, 13.608], [5.263, 8.869, 7.568], [10.055, 3.328, 11.098], [10.259, 7.662, 12.198], [6.665, 4.502, 8.716], [3.789, 8.35, 11.278], [1.81, 2.932, 9.132], [0.81, 10.486, 6.03], [0.036, 0.33, 12.829], [8.231, 9.89, 6.163], [1.095, 6.752, 12.098], [6.658, 7.188, 11.779], [2.71, 4.102, 14.95], [3.769, 9.861, 11.847], [0.596, 0.721, 8.416], [6.698, 2.644, 12.47], [1.536, 6.279, 13.578], [3.448, 6.298, 5.555], [4.139, 8.991, 5.265], [9.766, 10.119, 11.592], [2.931, 0.698, 11.501], [6.664, 2.581, 10.808], [2.056, 1.378, 8.734], [2.395, 7.665, 11.651], [9.381, 8.265, 9.736], [0.201, 9.948, 14.151], [6.554, 6.7, 10.209], [5.429, 3.686, 12.788], [10.147, 4.722, 10.3], [3.715, 2.047, 11.807], [1.498, 8.148, 5.135], [10.365, 4.466, 8.723], [9.625, 3.295, 12.673], [6.758, 9.815, 5.504], [2.825, 8.132, 7.346], [5.871, 3.398, 9.635], [8.307, 6.558, 8.016], [2.994, 7.885, 5.738], [4.063, 8.167, 9.736], [2.699, 0.533, 9.916], [4.112, 3.62, 11.821], [8.932, 0.849, 6.555], [7.739, 8.416, 11.799], [9.318, 9.075, 5.237], [3.603, 5.219, 6.816], [0.397, 2.699, 6.807], [4.455, 2.186, 7.202], [5.073, 0.924, 6.365], [4.59, 4.108, 10.351], [0.793, 5.695, 10.906], [5.297, 2.321, 8.601], [10.45, 8.149, 7.345], [1.056, 3.74, 7.916], [6.908, 6.206, 12.979], [9.045, 8.014, 8.174], [8.076, 9.159, 7.596], [2.54, 5.633, 22.702], [8.002, 3.492, 12.865], [9.536, 5.633, 22.699], [6.048, 8.614, 17.405], [1.045, 4.127, 17.114], [4.091, 5.604, 18.674], [6.033, 3.117, 15.249], [7.85, 0.673, 18.537], [9.529, 2.824, 22.758], [2.534, 0.383, 22.708], [0.787, 1.675, 22.336], [0.791, 0.421, 20.753], [0.708, 5.337, 18.592], [9.542, 9.512, 21.239], [9.54, 0.384, 22.71], [0.786, 3.148, 20.95], [4.288, 6.923, 22.335], [6.034, 1.872, 18.937], [5.986, 7.606, 15.479], [6.037, 8.073, 22.762], [8.016, 5.713, 18.503], [6.033, 0.383, 22.695], [4.55, 8.19, 14.37], [7.795, 0.416, 20.752], [2.538, 4.261, 21.231], [9.476, 9.77, 19.056], [2.595, 4.353, 19.158], [4.579, 1.82, 16.786], [6.061, 3.301, 17.401], [6.115, 9.799, 19.07], [9.533, 4.258, 21.233], [7.774, 5.669, 20.752], [2.74, 8.452, 17.538], [4.278, 0.73, 18.641], [2.902, 8.264, 15.451], [6.031, 4.263, 21.235], [2.54, 2.825, 22.759], [9.459, 4.396, 19.17], [2.538, 8.075, 22.76], [9.673, 1.596, 18.196], [2.561, 9.665, 19.157], [6.046, 4.712, 19.045], [7.792, 8.394, 20.95], [4.254, 9.82, 17.199], [6.033, 5.631, 22.713], [7.149, 10.046, 16.453], [4.276, 0.414, 20.747], [1.643, 1.754, 15.764], [6.038, 9.504, 21.231], [6.03, 2.823, 22.759], [9.802, 6.399, 17.664], [4.289, 8.39, 20.942], [7.424, 1.87, 16.856], [4.283, 1.674, 22.328], [2.675, 3.099, 16.742], [4.285, 3.137, 20.934], [7.368, 4.86, 16.769], [7.787, 6.922, 22.336], [0.791, 8.394, 20.94], [0.792, 5.67, 20.748], [7.78, 3.143, 20.94], [0.7, 0.42, 18.6], [0.79, 6.927, 22.33], [2.539, 9.511, 21.233], [4.292, 5.666, 20.751], [6.026, 1.081, 15.322], [2.463, 1.655, 18.399], [7.495, 7.544, 18.079], [7.783, 1.677, 22.331], [9.543, 8.073, 22.762], [1.128, 9.674, 16.964], [2.188, 6.724, 18.312], [2.183, 10.418, 15.037], [4.356, 4.474, 17.046], [9.381, 8.291, 15.94], [4.544, 7.372, 17.918], [6.597, 1.303, 13.347], [4.115, 6.134, 14.11], [9.605, 3.091, 15.85], [6.076, 5.199, 14.715], [4.593, 10.217, 14.557]]}, "notes_on_the_results": {"known_limit": "Where our DFT code holds a lanthanide's 4f shell in the core, it uses pslibrary's PAW files with an added f projector. That projector was set by agreement with VASP, so a repeat in VASP isn't wholly independent. "}, "run_times": ["melt and quench of 2 cells with the learned potential PET-MAD, 64 runs (153 atoms): 2,595 to 5,361 s each on 4 vCPUs (AMD EPYC, Intel Xeon).", "r²SCAN relaxation in our DFT code, 128 runs (153 atoms): 208 to 2,687 s each on 16 vCPUs (AMD EPYC, Intel Xeon).", "HSE06 single point in our DFT code, 4 runs (153 atoms): 413 to 945 s each on 16 vCPUs (AMD EPYC, Intel Xeon)."]}